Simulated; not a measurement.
{"formula": "CaAmV2O8", "space_group": "I-4m2", "property": "refractive index and optical absorption", "method": {"name": "r²SCAN by independent particles, moved to HSE06's gap, without excitons, local fields, phonons or spin–orbit coupling", "program": "dft", "known_error": "We have no test on magnets, and in our tests on 54 other crystals with direct gaps over 1.2 eV, it missed the refractive index measured below the gap by 3% on average."}, "notes": ["Spin–orbit coupling, which is left out, splits a partly filled f shell, and may change the gap and this spectrum markedly.", "The onsets share the error of HSE06's gap. We have no test on such magnets, and in our tests on four magnetic dioxides of actinides HSE06 missed the measured gap by 0.3 eV on average.", "Coordinates of k are in the reciprocal axes of the conventional cell.", "The remaining notes are on the crystal's structure and ground state.", "Nearly all the compounds of Am from which the hull is built are copies of like elements' compounds, so a missing competing phase is likelier than usual.", "A partly filled 5f shell has several states in r²SCAN, and a calculation can end in one that is up to 0.1 eV per atom above the lowest, with another gap and another ranking of the magnetic orders. In our tests against measurement, r²SCAN bound trivalent americium too weakly, by about 0.8 eV for each Am atom, and tetravalent by 0.4. So it can make americium divalent where it really isn't.", "r²SCAN puts the filled 5f levels of americium too high and the empty ones too low, so the real gap may be much wider than r²SCAN's, as it was by 1.5 to 2 eV in our tests of three dioxides.", "r²SCAN can choose the wrong magnetic order, or give one to a crystal that really has none."], "caution": "Some of these results are doubtful; see the notes after them.", "values": {"refractive_index_at_long_wavelengths": 2.16, "electronic_permittivity": 4.68, "refractive_index_at_589_nm": 2.46, "refractive_index_at_589_nm_by_polarisation": {"across c": 2.3, "along c": 2.76}, "birefringence_at_long_wavelengths": 0.246, "birefringence_at_589_nm": 0.462, "abbe_number": null, "onset_of_direct_absorption_at_1_per_μm_eV": 2.2, "onset_above_band_gap_eV": 0.02, "onset_of_direct_absorption_at_10_per_μm_eV": 2.23, "direct_absorption_at_589_nm_per_μm": 0, "efficiency_of_an_ideal_solar_cell_0.5_μm_thick_by_direct_absorption_percent": 18.2}, "structure": {"cell": {"a": 7.177, "c": 6.299}, "sites": [["Ca", "2a", 0, 0, 0], ["Am", "2c", 0, 0.5, 0.25], ["V", "2b", 0, 0, 0.5], ["V", "2d", 0, 0.5, 0.75], ["O", "8i", 0.1871, 0, 0.6682], ["O", "8i", 0.3213, 0, 0.0716]], "relaxed_in": "r²SCAN", "starting_structure": "a guess, made by putting other elements into another crystal's structure, with its cell estimated from like compounds, by learned potentials and a fit to DFT's volumes"}, "ground_state": {"method": "r²SCAN", "program": "dft", "energy_above_hull_meV_per_atom": 8, "magnetic_order": "ferromagnetic"}, "notes_on_the_results": {"notes": ["Every transition is moved up by 1.49 eV, which makes the least direct gap 2.20 eV, as in HSE06. The band gap in HSE06 is 2.18 eV, and without phonons nothing is absorbed between the two.", "The transition across r²SCAN's least direct gap, at a point near k = (0, 0, 0.48), is weak: its Kane energy 2|p|²/m is 0.05 eV, as a mean over polarisations (0.00 across c and 0.14 along c). Several states lie at each end, and the Kane energy is summed over those at one end. The first transition at that point whose mean Kane energy is 1 eV or more lies 2.94 eV higher. But absorption is strong just above that gap, so the transition across the least direct gap doesn't describe the edge.", "Up to 9 eV, the mean ε₂, smoothed by 0.1 eV, has 6 peaks, of which the lowest in energy and the most prominent are 1.7 at 2.3 eV, 4.5 at 5.4 eV, 4.9 at 6.2 eV and 5.3 at 8.6 eV.", "The mean index doesn't rise from 656 nm to 486, where it is 2.32 and 2.25, so it has no Abbe number.", "Sunlight (AM1.5G) offers 11.0 mA/cm² above the band gap of 2.18 eV, of which a film 500 nm thick on a mirror, with no reflection at its front, absorbs 10.5. With only the radiative loss of a perfect absorber with that gap, a film's efficiency would be 18.2%. That is as uncertain as the absorption near the edge.", "The shift exceeds the gap that it corrects, so the strength of the absorption near the edge is uncertain. Where that absorption is strong, the index is uncertain too, even at long wavelengths. In a magnet one shift for all transitions is crude, and those within an ion's own shell, which colour many such crystals, are missing. With Am, spin–orbit coupling could lower the edge by anything from almost nothing to about 1.2 eV, and no value from this spectrum is corrected for that. If p, d or f levels of Am form a band edge, spin–orbit coupling mixes them, which can brighten a weak or forbidden transition, though not one that parity forbids. r²SCAN misplaces the f levels of Am, so the transitions from or to them are unreliable.", "The remaining notes are on the crystal's structure and ground state.", "The ground state's moments on americium are the spins alone, without the orbital moments that spin–orbit coupling brings. The real moments on americium, and their order, may be quite different, or they may vanish."]}, "run_times": {"this_property": ["HSE06 single point with band energies, 2 runs (12 atoms, 45 k-points, bands at 7 k-points, spin-polarised): 4.6 to 9.8 min each on 16 vCPUs.", "PBEsol+U single point, 2 runs (12 atoms, 3×3×3 k-mesh, spin-polarised): 7 s each on 4 vCPUs.", "PBEsol+U search for the lowest filling of the orbitals (12 atoms, 3×3×3 k-mesh, spin-polarised, light settings): 34 s on 4 vCPUs (Intel Xeon).", "r²SCAN single point with independent-particle optics, 2 runs (12 atoms, 256 k-points, spin-polarised): 92 s (1 k-point for the optics, 43 empty bands) and 8.3 min (63 empty bands, k·p interpolation between the k-points) on 4 vCPUs (Intel Xeon).", "Together these used 4.6 vCPU-hours."]}}